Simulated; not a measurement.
{"formula": "Li2Mn3SbO8", "space_group": "C2/m", "property": "relaxed structure and formation energy", "method": {"name": "r²SCAN+U (U = 1.7 eV on Mn)", "program": "dft", "known_error": "On oxides and halides with a U in our tests, it missed measured formation enthalpies by 0.03 eV per atom and volumes by 1% on average. Its competing phases and elements may have used any of our builds. Put on one zero, their energies agreed within 0.13 meV per atom in nine of ten, but about one magnetic run in fifty ended in another state."}, "notes": ["A learned potential took the relaxation's first steps, and DFT finished it. No distortion of lower symmetry was looked for, except any that an order of spins or orbitals brings, so the crystal may be unstable against one.", "The values with spin–orbit coupling rest on a further run, with no atom moved and the spins started along c. All the others leave it out.", "The hull is built from a list of measured and predicted phases of these elements, in the same method. Most of those were relaxed by a learned potential and then loosely by DFT, which in a few left the potential's cell as it was.", "The energies of the metals with a U, and of O₂, F₂ and Cl₂, each have a shift that is fitted to measured formation enthalpies.", "A label such as Mn1 counts that element's sites, in the structure's order.", "The formation energy is relative to bcc Li, Mn's fitted energy, rhombohedral Sb and O₂'s fitted energy.", "The relaxed crystal is itself among the listed phases, one from the Materials Project.", "In our tests on oxides, the gap in r²SCAN with a U missed measured ones by 0.5 eV on average, and was about as often too wide as too narrow.", "r²SCAN+U can choose the wrong magnetic order, or give one to a crystal that really has none."], "caution": "Some of these results are doubtful; see the notes after them.", "values": {"formation_energy_eV_per_atom": -2.02, "energy_above_hull_meV_per_atom": 29, "band_gap_eV": 0.64, "gap_is_direct": false, "least_direct_gap_eV": 0.95, "density_g_per_cm3": 4.63, "volume_Å3_per_atom": 10.97, "magnetic_order": "ferrimagnetic", "kind_of_order_is_decided_in_this_method": true, "net_moment_μB_per_formula_unit": 4.0, "formation_energy_with_spin_orbit_eV_per_atom": -2.017, "band_gap_with_spin_orbit_eV": 0.64, "dimensions_of_bonding": 3, "is_polar": false, "nearest_neighbours_Å": {"Li–O": 1.91, "Mn–O": 1.91, "Sb–O": 1.94}, "neighbours": {"Li": "4 O (1 at 1.91, 2 at 2.02 and 1 at 2.12 Å) [LiO₄ tetrahedron, uneven bonds]", "Mn1 and Mn2": "6 O at 1.91 to 2.20 Å [MnO₆ octahedron, uneven bonds, angles 81 to 99°]", "Sb": "6 O (2 at 1.94 and 4 at 2.03 Å) [SbO₆ octahedron, angles 86 to 94°]", "O1": "3 Mn (1 at 1.91 and 2 at 1.97 Å) and 1 Li at 2.12 Å", "O2": "1 Li at 1.91 Å, 1 Sb at 1.94 Å and 2 Mn at 2.20 Å", "O3": "2 Mn at 1.95 and 2.12 Å, 1 Li at 2.02 Å and 1 Sb at 2.03 Å"}, "shortest_distances_of_other_pairs_Å": {"Mn–Mn": 2.93, "Mn–Sb": 3.03, "Li–Sb": 3.4, "Li–Mn": 3.44, "Li–Li": 3.47}, "lowest_mixture_of_other_formulas": [{"formula": "Mn3O4", "space_group": "I4_1/amd", "share_of_atoms": 0.367, "formation_energy_eV_per_atom": -2.061}, {"formula": "LiSbO3", "space_group": "Pnna", "share_of_atoms": 0.357, "formation_energy_eV_per_atom": -1.942, "structure_is_from": "the Materials Project"}, {"formula": "Li2MnO3", "space_group": "C2/m", "share_of_atoms": 0.143, "formation_energy_eV_per_atom": -2.198, "structure_is_from": "the Materials Project"}, {"formula": "Li5Mn7O16", "space_group": "Pnnm", "share_of_atoms": 0.133, "formation_energy_eV_per_atom": -2.078, "structure_is_from": "the Materials Project"}], "energy_above_that_mixture_meV_per_atom": 20}, "structure": {"cell": {"a": 10.024, "b": 6.079, "c": 6.173, "beta": 125.25}, "sites": [["Li", "4i", 0.3729, 0, 0.6054], ["Mn", "2a", 0, 0, 0], ["Mn", "4e", 0.25, 0.25, 0], ["Sb", "2c", 0, 0, 0.5], ["O", "4i", 0.2316, 0, 0.1852], ["O", "4i", 0.237, 0, 0.73], ["O", "8j", 0.0135, 0.2264, 0.7528]], "relaxed_in": "r²SCAN+U (U = 1.7 eV on Mn)", "before_relaxation": {"source": "a calculated one from the Materials Project", "space_group": "C2/m", "cell": {"a": 10.207, "b": 6.166, "c": 6.256, "beta": 125.39}, "sites": [["Li", "4i", 0.3714, 0, 0.6044], ["Mn", "2a", 0, 0, 0], ["Mn", "4e", 0.25, 0.25, 0], ["Sb", "2c", 0, 0, 0.5], ["O", "4i", 0.2318, 0, 0.1865], ["O", "4i", 0.2364, 0, 0.7314], ["O", "8j", 0.0133, 0.2265, 0.7528]]}}, "notes_on_the_results": {"notes": ["Through its 4 O, Li shares corners with 9 Mn and 3 Sb. Through its 6 O, each Mn shares edges with 4 Mn and 2 Sb, and corners with 6 Li. Through its 6 O, Sb shares edges with 6 Mn, and corners with 6 Li.", "The crystal lies 29 meV per atom above another structure of this formula, one from the Materials Project in space group P31c. That structure has a formation energy of −2.049 eV per atom and 10.5 Å³ per atom, and is listed with 28 atoms in its primitive cell. On its own mesh of k-points, that structure's gap is 1.3 eV in r²SCAN+U (a full calculation may find another magnetic order, and a gap that differs by about 1 eV).", "In rougher runs, whose k-points may differ, another magnetic order lies only 2.3 meV per Mn above the one that is given, and has a gap in r²SCAN+U that is about 0.4 eV wider.", "Occupations of the d shells' natural orbitals, out of 1 for each spin, with U = 1.7 eV on Mn: Mn1, majority 1.00 × 3, 0.99, 0.46 and minority 0.25, 0.16, 0.09, 0.08, 0.04; Mn2, majority 1.00 × 2, 0.99, 0.98, 0.47 and minority 0.24, 0.17, 0.08, 0.06, 0.04.", "The electrons with a U may settle in several states, and this is the lowest that a search found in this cell.", "The band gap runs from the top of the valence bands at the zone-boundary point k = (1, 0, −0.5) in the majority spin to the bottom of the conduction bands at the zone-boundary point k = (1, 0, 0) in the other. The least direct gap within one spin lies at the zone-boundary point k = (1, 0, 0). Here k is in the reciprocal axes of the conventional cell."]}, "run_times": {"relaxation_and_ground_state": ["r²SCAN+U single point, 8 runs (14 atoms, spin-polarised): from 13 s (36 k-points, light settings) to 23 s (4×4×4 k-mesh) on 4 vCPUs (Intel Xeon), summing to 2.4 min.", "r²SCAN+U single point, 12 runs (spin-polarised): from 6 s (14 atoms, 72 k-points, light settings) to 28 s (28 atoms, 120 k-points) on 16 vCPUs, summing to 2.7 min.", "r²SCAN+U search for the lowest filling of the orbitals, 2 runs (14 atoms, 16 k-points, spin-polarised, light settings): 12 to 24 s each on 4 vCPUs (Intel Xeon).", "r²SCAN+U relaxation, 3 runs (spin-polarised): from 20 s (28 atoms, 36 k-points, 8 steps) to 41 s (14 atoms, 5×5×5 k-mesh, 8 steps) on 16 vCPUs (Intel Xeon), summing to 92 s.", "r²SCAN+U single point with band energies, 3 runs (14 atoms, 240 k-points, spin-polarised): from 14 s (bands at 33 k-points) to 40 s (bands at 239 k-points) on 16 vCPUs (Intel Xeon), summing to 69 s.", "r²SCAN+U single point with band energies (14 atoms, 72 k-points, bands at 17 k-points, spin-polarised): 24 s on 4 vCPUs (Intel Xeon).", "r²SCAN+U+SOC single point with band energies (14 atoms, 72 k-points, bands at 17 k-points): 26 s on 16 vCPUs (Intel Xeon).", "Together these used 1.8 vCPU-hours."]}}